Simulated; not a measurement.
{"formula": "Mg6Ni5Rh", "space_group": "Cmmm", "property": "electric field gradients and quadrupole couplings", "method": {"name": "r²SCAN", "program": "our DFT code", "known_error": "In our tests on 74 crystals, none a known magnet or with a U, 83 quadrupole couplings lay typically 10% from the measured ones, but small ones can be far off, and in four salts with nearly degenerate d orbitals Fe's Mössbauer splittings were mostly 1.6 to 3 times too large."}, "notes": ["The gradients are for atoms at rest. Vzz is the tensor's principal value of largest size. A coupling is the size of eQVzz/h, for the isotope's tabulated quadrupole moment Q (Stone, IAEA, INDC(NDS)-0833, 2021). A site's number counts its element's sites in the structure's order.", "The gradients are those of the magnetic state, whose order, uneven filling of the orbitals or slight distortion can give a site a gradient or an asymmetry that the structure's symmetry forbids. Where it makes a site's atoms differ, the largest is given. An NQR line leaves out the hyperfine field of that order, which would split it."], "caution": "Some of these results are doubtful; see the notes after them.", "values": {"sites": {"Mg1": {"Vzz_1e21_V_per_m2": -0.36, "asymmetry": 0.9, "Vzz_axis": "along a", "isotope": "25Mg", "quadrupole_coupling_size_MHz": 1.75, "highest_NQR_line_MHz": 0.47}, "Mg2": {"Vzz_1e21_V_per_m2": -0.29, "asymmetry": 0.33, "Vzz_axis": "along its bonds to Ni and Rh", "isotope": "25Mg", "quadrupole_coupling_size_MHz": 1.39, "highest_NQR_line_MHz": 0.408}, "Ni1": {"Vzz_1e21_V_per_m2": -1.31, "asymmetry": 0.14, "isotope": "61Ni", "quadrupole_coupling_size_MHz": 5.13, "highest_NQR_line_MHz": 2.57}, "Ni2": {"Vzz_1e21_V_per_m2": -0.28, "asymmetry": 0.46, "isotope": "61Ni", "quadrupole_coupling_size_MHz": 1.11, "highest_NQR_line_MHz": 0.575}, "Ni3": {"Vzz_1e21_V_per_m2": 0.59, "asymmetry": 0.45, "isotope": "61Ni", "quadrupole_coupling_size_MHz": 2.31, "highest_NQR_line_MHz": 1.19}, "Rh": {"Vzz_1e21_V_per_m2": 0.6, "asymmetry": 0.07}}}, "structure": {"cell": {"a": 4.278, "b": 12.834, "c": 6.051}, "sites": [["Mg", "4k", 0, 0, 0.2483], ["Mg", "8n", 0, 0.3327, 0.2496], ["Ni", "2b", 0.5, 0, 0], ["Ni", "4i", 0, 0.1673, 0], ["Ni", "4j", 0, 0.1676, 0.5], ["Rh", "2c", 0.5, 0, 0.5]], "relaxed_in": "r²SCAN", "starting_structure": "a calculated one from the Alexandria database"}, "ground_state": {"method": "r²SCAN", "program": "our DFT code", "energy_above_hull_meV_per_atom": 53, "magnetic_order": "ferromagnetic", "kind_of_order_is_decided_in_this_method": false}, "notes_on_the_results": {"notes": ["The gradient at Ni1, Ni2 and Ni3 is less sure than the known error says. In our repeats of gradients over 0.3 × 10²¹ V/m² that passed our other checks, our DFT code's and VASP's sizes differed by over a quarter at 17 of 48 sites of Ni and 12 of 44 of Ir, against 4% of all others.", "At Ni1, Ni2, Ni3 and Rh, a coarser mesh of k-points may change the gradient by up to a quarter, or by 0.04 × 10²¹ V/m² where it is small.", "Where the asymmetry is near 1, Vzz's sign and axis say little.", "The remaining notes are on the crystal's structure and ground state.", "The magnetic order is undecided, since the lowest states are too close to rank with confidence. DFT often gives a metal weak moments that the real one lacks, so this one's may not be real."]}, "run_times": {"this_property": ["Our DFT code, r²SCAN single point with electric field gradients, 2 runs (12 atoms, spin-polarised): 53 s (540 k-points) and 1.7 min (1,050 k-points) on 16 vCPUs (AMD EPYC)."]}}